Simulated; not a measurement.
{"material": "I4/mcm Ta₂B(001) on F-43m NiMnSb(100)", "family": "joints between two conductors", "design": {"substrate": "NiMnSb", "film": "Ta2B", "fit": 1}, "method": "One abrupt interface between two stoichiometric slabs in vacuum, at 0 K, with the film strained to the substrate. Indices are on the axes of each space group's standard setting. Each crystal was relaxed beforehand in r²SCAN+rVV10 in VASP. The learned potential PET-MAD ranked its faces and endings, and with D3 chose the arrangement, and but for magnetic metals and some other magnets set the film's thinning and inner displacements and each slab's far face, which DFT holds as they are. r²SCAN+rVV10 in our DFT code (PAW, 480 eV, dipole correction) relaxed up to 6 Å on each side of the interface, and the same atoms of each slab alone, for up to three pairs of endings. The values are those of the pair with the highest work of separation less the cost of its two cuts, which is the potential's less what the bare slabs gain in DFT.", "check_against_measurements": {"summary": "The works were compared with published values for 30 pairs. The 6 pairs of solid elements, whose values rest on estimated surface energies, were 0.27 J/m² off (root mean square), but the 24 of a metal on a carbide, nitride or boride, mostly measured as liquid drops and then raised by 28% (the median by which the solid metals' calculated surface energies exceed their liquids' measured surface tensions), were 1.3 J/m² too high on average, and their differences hardly beat predicting none (1.15 against 1.26 J/m²). The work functions of 41 faces, nearly all of elements, were 0.31 eV off, and 0.11 eV too low on average. Works between other compounds, and the distance, are unchecked. About a fifth of the library was added after this comparison: most of its magnets, ordered alloys and semimetals, every crystal of over 24 atoms, and those with Pr, Nd or a noble gas.", "properties": {"work of separation": {"bar": "missed, with an error in a change of 1.18 J/m², against a bar of 0.45 and 1.44 for predicting no change", "least_change_taken_as_resolved": "1.45 J/m²"}, "contact potential": {"bar": "missed, with an error in a change of 0.41 eV, against a bar of 0.30 and 0.82 for predicting no change", "least_change_taken_as_resolved": "0.45 eV"}}}, "warnings": ["r²SCAN often makes a magnetic metal's moments too large, as it may NiMnSb's.", "Nothing tests whether the two crystals would react, or whether this interface could be grown. Other faces, endings or oxygen contents can give very different values."], "substrate": {"formula": "NiMnSb", "space_group": "F-43m", "lattice_lengths_A": [5.867, 5.867, 5.867], "face": "(100)", "cells_in_the_ending": 1, "outer_planes_before_relaxing": "Ni, MnSb at 1.5 Å, Ni at 2.9 Å", "bare_work_function_eV": 3.89}, "film": {"formula": "Ta2B", "space_group": "I4/mcm", "lattice_lengths_A": [5.768, 5.768, 4.861], "face": "(001)", "cells_in_the_ending": 1, "outer_planes_before_relaxing": "Ta₄, B₂ at 1.2 Å, Ta₄ at 2.4 Å", "note": "The lattice lengths are the unstrained crystal's, and the bare levels the strained film's.", "bare_work_function_eV": 4.94}, "fit": "1 cell of Ta₂B(001) on 2 of NiMnSb(100), with [100] along [010], in 34.4 Å² and 54 atoms; the film is strained by +1.7% and +1.7% in the plane and −1.3% along its normal", "values": {"work_of_separation_J_per_m2": 4.63, "shortest_distance_across_A": 2.46, "contact_potential_eV": 1.05}, "standard_errors": {}, "definitions": {"work_of_separation_J_per_m2": "The energy to part the interface into two relaxed slabs, with the film still strained.", "shortest_distance_across_A": "The shortest distance between an atom of the substrate and one of the film.", "contact_potential_eV": "The film's work function less the substrate's, on the bare faces that join."}, "search": ["the learned potential PET-MAD, with D3's dispersion, relaxed 48 placings of 6 pairs of endings, and has a work of separation of 5.15 J/m² for this one", "NiMnSb ends, before relaxing and in one cell of its face, in Ni, MnSb at 1.5 Å, Ni at 2.9 Å", "Ta₂B ends, before relaxing and in one cell of its face, in Ta₄, B₂ at 1.2 Å, Ta₄ at 2.4 Å", "the potential has no spin, and was given Ti in place of Mn", "in the search, magnetic NiMnSb kept its bulk's structure throughout"], "other_endings": ["in the same DFT with NiMnSb ending in MnSb, Ni at 1.5 Å, MnSb at 2.9 Å, which ranks 1.31 J/m² behind: contact potential +0.62 eV and work of separation 3.41 J/m² (its joined cell's furthest atom, of Ta, moved 0.15 Å)", "in the same DFT with Ta₂B ending in B, Ta₄ at 1.2 Å, B₂ at 2.4 Å, which ranks 1.33 J/m² behind: contact potential +1.31 eV and work of separation 3.33 J/m² (its joined cell's furthest atom, of B, moved 0.58 Å)"], "bonding": "shortest distance across 2.46 Å (B–Ni, the film's atom first); contacts within 1.17 times their covalent radii and 0.7 Å of both atoms' shortest: Ta–Ni 23.2 per nm² at 2.55–2.57 Å, Ta–Sb 5.8 per nm² at 2.92 Å, Ta–Mn 5.8 per nm² at 2.93 Å", "magnetism": ["bulk NiMnSb is ferromagnetic, with 3.9 µB on Mn and 4.0 µB for each formula unit, which came lowest from 9 collinear starts in VASP's r²SCAN before it was relaxed, by 77 meV for each magnetic atom; longer and non-collinear orders weren't tried, and the real crystal's may differ", "in our DFT code's spheres, which differ from VASP's, its magnetic atoms nearest the interface have 3.8 µB on Mn, against 3.9 µB on Mn at the bare face; inside the slab they have 3.8 µB on Mn", "with spins started as in the bulk, the joined cell has 32.3 µB, and its parts 34.1"], "moments_of_the_structures_atoms_bohr_magnetons": [4.1, -0.09, 0.13, 3.85, -0.06, 0.2, 3.86, -0.06, 0.17, 3.79, -0.02, 0.22, 4.1, -0.09, 0.14, 3.85, -0.06, 0.2, 3.86, -0.06, 0.29, 3.79, -0.02, 0.22, 0.0, 0.0, -0.01, -0.01, -0.02, -0.02, -0.0, -0.0, -0.0, -0.0, 0.0, 0.0, -0.0, -0.0, -0.0, -0.0, 0.01, 0.01, -0.0, -0.0, -0.01, -0.01, 0.0, -0.0, -0.0, -0.0, -0.01, -0.01, -0.13, -0.13], "structure": {"cell_A": [[4.148, 4.148, 0.0], [-4.148, 4.148, 0.0], [0.0, 0.0, 35.84]], "symbols": "Mn Sb Ni Mn Sb Ni Mn Sb Ni Mn Sb Ni Mn Sb Ni Mn Sb Ni Mn Sb Ni Mn Sb Ni B B Ta Ta Ta Ta B B Ta Ta Ta Ta B B Ta Ta Ta Ta B B Ta Ta Ta Ta B B Ta Ta Ta Ta", "substrate_atoms": 24, "positions_from_the_learned_potential_A": [[0.0, 0.0, 7.01], [-2.07, 6.22, 7.01], [-0.0, 2.07, 8.47], [2.07, 2.07, 9.94], [0.0, 0.0, 9.94], [-2.07, 4.15, 11.41], [0.0, 0.0, 12.87], [-2.07, 6.22, 12.87], [-0.0, 2.07, 14.34], [2.07, 2.07, 15.81], [0.0, 0.0, 15.81], [-2.07, 4.15, 17.27], [-0.0, 4.15, 7.01], [-2.07, 2.07, 7.01], [0.0, 6.22, 8.47], [2.07, 6.22, 9.94], [-0.0, 4.15, 9.94], [2.07, 4.15, 11.41], [-0.0, 4.15, 12.87], [2.07, 6.22, 12.87], [-0.0, 6.22, 14.34], [2.07, 6.22, 15.81], [-0.0, 4.15, 15.81], [2.07, 4.15, 17.27], [-2.08, 4.14, 28.83], [2.07, 4.15, 28.83], [-0.0, 7.63, 28.21], [-0.0, 4.81, 28.21], [-1.41, 2.07, 28.21], [1.41, 2.07, 28.22], [2.07, 4.14, 27.02], [-2.07, 4.15, 27.01], [0.0, 3.46, 25.8], [-0.0, 0.68, 25.8], [-1.39, 6.22, 25.8], [1.39, 6.22, 25.8], [-2.08, 4.14, 24.58], [2.07, 4.14, 24.58], [0.0, 7.59, 23.41], [-0.0, 4.85, 23.41], [-1.37, 2.07, 23.41], [1.37, 2.07, 23.41], [2.07, 4.15, 22.26], [-2.08, 4.15, 22.24], [-0.0, 3.48, 21.0], [-0.0, 0.66, 21.0], [-1.4, 6.22, 21.0], [1.39, 6.22, 21.0], [-2.08, 4.15, 19.75], [2.07, 4.15, 19.74], [0.0, 7.59, 18.63], [-0.0, 4.86, 18.63], [-1.37, 2.08, 18.7], [1.37, 2.07, 18.7]], "relaxed_positions_A": [[0.0, 0.0, 7.01], [-2.07, 6.22, 7.01], [0.0, 2.07, 8.47], [2.07, 2.07, 9.94], [0.0, 0.0, 9.94], [-2.07, 4.15, 11.41], [-0.0, -0.0, 12.87], [-2.08, 6.22, 12.87], [-0.0, 2.07, 14.33], [2.15, 2.07, 15.84], [-0.0, 0.06, 15.8], [-2.08, 4.15, 17.31], [0.0, 4.15, 7.01], [-2.07, 2.07, 7.01], [0.0, 6.22, 8.47], [2.07, 6.22, 9.94], [0.0, 4.15, 9.94], [2.07, 4.15, 11.41], [-0.0, 4.15, 12.87], [2.08, 6.22, 12.87], [-0.0, 6.22, 14.32], [1.99, 6.22, 15.84], [-0.0, 4.09, 15.8], [2.07, 4.15, 17.32], [-2.08, 4.15, 28.85], [2.07, 4.15, 28.85], [-0.0, 7.63, 28.23], [-0.0, 4.81, 28.23], [-1.41, 2.07, 28.23], [1.41, 2.07, 28.24], [2.07, 4.15, 27.04], [-2.08, 4.15, 27.03], [-0.0, 3.46, 25.82], [-0.0, 0.69, 25.82], [-1.39, 6.22, 25.82], [1.38, 6.22, 25.82], [-2.08, 4.15, 24.6], [2.07, 4.15, 24.6], [-0.0, 7.59, 23.43], [-0.0, 4.85, 23.43], [-1.37, 2.07, 23.43], [1.37, 2.07, 23.43], [2.07, 4.15, 22.23], [-2.08, 4.15, 22.22], [-0.0, 3.46, 21.03], [-0.0, 0.69, 21.03], [-1.39, 6.22, 21.02], [1.39, 6.22, 21.02], [-2.08, 4.15, 19.79], [2.07, 4.15, 19.78], [-0.0, 7.59, 18.62], [-0.0, 4.85, 18.62], [-1.37, 2.07, 18.66], [1.37, 2.07, 18.66]], "largest_force_eV_per_A": 0.029}, "run_times": ["structure search with the learned potential PET-MAD and D3 (54 atoms): 110 s on 16 vCPUs (AMD EPYC).", "r²SCAN+rVV10 relaxation of a slab in our DFT code, 7 runs (24 to 54 atoms): 33 to 433 s each on 16 vCPUs (AMD EPYC, Intel Xeon).", "r²SCAN+rVV10 single point of a slab in our DFT code, 7 runs (24 to 54 atoms): 26 to 376 s each on 16 vCPUs (AMD EPYC, Intel Xeon)."]}